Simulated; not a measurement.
{"formula": "Mg2Ge", "space_group": "Fm-3m", "property": "relaxed structure and ground state", "method": {"name": "PBE+D3", "program": "dft", "in_general": "The crystal is relaxed with density functional theory in a plane-wave PAW code, using PBE+D3, with spin. That is PBE, a GGA functional, with the D3(BJ) correction for dispersion forces. DFT starts from a learned potential's guess (PET-MAD or PET-OMat) where that lies near the starting structure, and from the starting structure too where the guess goes far. A few collinear magnetic orders are tried wherever a moment survives, and the relaxation keeps the starting symmetry unless such an order lowers it. All this is at 0 K, for perfectly ordered crystals, without zero-point energy, spin–orbit coupling or a Hubbard U."}, "structure": {"cell": {"a": 6.324}, "sites": [["Mg", "8c", 0.25, 0.25, 0.25], ["Ge", "4a", 0, 0, 0]], "relaxed_in": "PBE+D3", "starting_structure": "a measured one from the Crystallography Open Database", "before_relaxation": {"space_group": "Fm-3m", "cell": {"a": 6.378}, "sites": [["Mg", "8c", 0.25, 0.25, 0.25], ["Ge", "4a", 0, 0, 0]]}}, "values": {"volume_Å3_per_atom": 21.07, "density_g_per_cm3": 3.18, "formation_energy_eV_per_atom": -0.285, "band_gap_eV": 0.12, "least_direct_gap_eV": 1.21, "magnetic_order": "none"}, "measured": ["Measured at an unlisted temperature: a = 6.378 Å (Wyckoff, Crystal Structures, volume 1, 1963; COD 9009014). That cell is probably in the old kX units, and so may be 0.2% too short. The relaxed volume is 2.5% smaller."], "notes_on_the_results": {"notes": ["Relaxed Mg₂Ge: space group Fm-3m, 3 atoms in the primitive cell, 21.07 Å³ per atom, 3.18 g/cm³", "Neighbours: Mg has 4 Ge at 2.74 Å and 6 Mg at 3.16 Å. Ge has 8 Mg at 2.74 Å [cube].", "Formation energy: −0.285 eV per atom, from hcp Mg (space group P6_3/mmc) and Ge (space group Fd-3m).", "Magnetism: no moments survive from a start with parallel spins.", "Band gap (PBE+D3): 0.12 eV, indirect, from Γ to X. The least direct gap is 1.21 eV, at Γ."]}, "run_times": {"this_calculation": ["The learned potential PET-MAD, first guess at the structure, which DFT may not use (3 atoms): 15 s on 4 vCPUs (AMD EPYC).", "PBE+D3 single point, 4 runs (3 atoms): from 1 s (6×6×6 k-mesh, spin-polarised, light settings) to 3 s (9×9×9 k-mesh) on 4 vCPUs (Intel Xeon), summing to 8 s.", "PBE+D3 relaxation (3 atoms, 7×7×7 k-mesh, 4 steps): 6 s on 4 vCPUs (Intel Xeon).", "PBE+D3 single point with band energies, 5 runs (3 atoms, 7×7×7 k-mesh): from 1 s (bands at 73 k-points) to 2 s (bands at 11 k-points) on 4 vCPUs (Intel Xeon), summing to 7 s.", "s-dftd3, D3 dispersion energies at several volumes (3 atoms): 1 s on 4 vCPUs (AMD EPYC).", "Together these used 2.5 vCPU-minutes."]}}